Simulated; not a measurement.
{"formula": "Zr2FeGe", "space_group": "P2_1/m", "property": "magnetic ground state among collinear orders", "method": {"name": "r²SCAN", "program": "dft", "known_error": "On metals of V to Ni other than oxides and halides in our tests, it told rightly whether a magnet has a net moment or is an antiferromagnet in 82 of 96, made strong magnets' net moments 14% too large on average, and gave moments to 13 of 22 that have no magnetic order. Its competing phases and elements may have used any of our builds. Put on one zero, their energies agreed within 0.13 meV per atom in nine of ten, but about one magnetic run in fifty ended in another state."}, "notes": ["The moments are spins alone, and a site's is that within a sphere whose radius is about 0.4 of its atom's shortest bond.", "A label such as Zr2 counts that element's sites, in the structure's order.", "r²SCAN puts the magnetic metals Cr, Fe and Co too low in energy beside many of their compounds, so one that has been made can seem unstable, most of all where that element is among its competing phases.", "Plain r²SCAN's moments in the antiferromagnetic metals that we tested were about right where the measured ones are large, but 1 to 2 μB too high where those are about 2 μB or less. Plain r²SCAN also gives moments, small or large, to many metals that have no magnetic order."], "caution": "Some of these results are doubtful; see the notes after them.", "values": {"magnetic_order": "antiferromagnetic", "kind_of_order_is_decided_in_this_method": true, "net_moment_μB_per_formula_unit": 0.0, "site_moments_μB": {"Zr2": [0.19, -0.19], "Fe": [2.28, -2.28]}, "list_of_orders": [{"order": "the ground state's order (spins opposed in none of the Fe–Fe pairs at 3.97 Å, all at 4.34 Å, all at 4.43 Å and all at 4.44 Å)", "energy_meV_per_magnetic_atom": -158}, {"order": "spins opposed in none of the Fe–Fe pairs at 3.97 Å, none at 4.34 Å, all at 4.43 Å and none at 4.44 Å", "energy_meV_per_magnetic_atom": -87}, {"order": "spins opposed in none of the Fe–Fe pairs at 3.97 Å, all at 4.34 Å, all at 4.43 Å and none at 4.44 Å", "energy_meV_per_magnetic_atom": -85}, {"order": "spins opposed in none of the Fe–Fe pairs at 3.97 Å, all at 4.34 Å, none at 4.43 Å and none at 4.44 Å", "energy_meV_per_magnetic_atom": -80}, {"order": "spins opposed in all of the Fe–Fe pairs at 3.97 Å, half at 4.34 Å, half at 4.43 Å and half at 4.44 Å", "energy_meV_per_magnetic_atom": -33}, {"order": "parallel spins", "energy_meV_per_magnetic_atom": 0}]}, "structure": {"cell": {"a": 5.481, "b": 3.973, "c": 7.102, "beta": 109.35}, "sites": [["Zr", "2e", 0.2052, 0.25, 0.4381], ["Zr", "2e", 0.2108, 0.25, 0.914], ["Fe", "2e", 0.6594, 0.25, 0.286], ["Ge", "2e", 0.6539, 0.25, 0.7896]], "relaxed_in": "r²SCAN", "starting_structure": "a guess, made by putting other elements into a known structure and scaling its cell"}, "ground_state": {"method": "r²SCAN", "program": "dft", "energy_above_hull_meV_per_atom": 150}, "notes_on_the_results": {"notes": ["By their coarse meshes of k-points, the list's energies can be several meV off.", "Spins are parallel out to 3.97 Å, and opposed in all of the Fe–Fe pairs at 4.34 Å and in all at 4.43 Å. The spins form alternating (001) layers, 2.9 to 3.8 Å apart.", "This is the lowest state found from 24 collinear starts. The list's distances and energies, per Fe, are from rougher runs with fewer k-points, on one structure close to the final one. With the two compared states relaxed and with the full k-points, this state lies 119 meV per Fe below parallel spins. The list leaves out further states, from −34 up."]}}